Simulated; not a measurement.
{"formula": "Mg3Te2Se", "space_group": "Cc", "property": "spin–orbit splittings at the band edges", "method": {"name": "r²SCAN with spin–orbit coupling", "program": "dft", "known_error": "In our tests on 11 semiconductors with no atom heavier than tellurium, r²SCAN's split-off energies were typically 5% under the measured ones (in Carrier and Wei, arXiv:cond-mat/0403409), while its gaps are usually too narrow, and its spin splittings have had only one test against measurement (Sakano et al., arXiv:1205.3005)."}, "notes": ["The bands, and so the gap, were made self-consistent with spin–orbit coupling, with no atom moved.", "The remaining notes are on the crystal's structure and ground state.", "The gap in r²SCAN+rVV10 is typically 20 to 30% too narrow, by our tests.", "With spin–orbit coupling a gap in r²SCAN+rVV10 is usually too narrow, so it needn't be nearer the real one than the gap without."], "structure": {"cell": {"a": 7.672, "b": 13.301, "c": 7.658, "beta": 109.33}, "sites": [["Mg", "4a", 0, 0.0735, 0], ["Mg", "4a", 0.0055, 0.239, 0.5225], ["Mg", "4a", 0.0302, 0.416, 0.023], ["Te", "4a", 0.3851, 0.0843, 0.1393], ["Te", "4a", 0.3874, 0.254, 0.6392], ["Se", "4a", 0.3868, 0.4202, 0.1406]], "relaxed_in": "r²SCAN+rVV10", "starting_structure": "a calculated one from the Alexandria database"}, "values": {"r²SCAN_gap_without_the_coupling_eV": 3.0, "r²SCAN_gap_with_the_coupling_eV": 2.81, "valence_top_at": "Γ", "conduction_bottom_at": "Γ", "valence_spin_splitting_meV": 0, "valence_spin_splitting_coefficient_α_eV_Å": "under 0.05", "conduction_spin_splitting_meV": 0, "conduction_spin_splitting_coefficient_α_eV_Å": "under 0.05"}, "ground_state": {"method": "r²SCAN+rVV10", "program": "dft", "energy_above_hull_meV_per_atom": 18, "magnetic_order": "none"}, "notes_on_the_results": {"notes": ["Without the coupling, the valence edge at Γ has three levels within 130 meV. With it, the second pair of levels there lies 74 meV lower than the first, and the third 487 meV lower. The closest fit to one threefold level has a split-off energy of 440 meV. That doesn't count as a value, since without the coupling another level lies 387 meV lower, and the coupling here may be strong enough to mingle the two.", "Without the coupling, the conduction edge isn't a threefold level that lies clear of the other bands, so it gets no split-off energy.", "Spins at the valence edge: the band's two branches lie within 1 meV of each other. Near Γ they have no splitting that is linear in k, or one with a coefficient under 0.05 eV Å.", "Spins at the conduction edge: the band's two branches lie within 1 meV of each other. Near Γ they have no splitting that is linear in k, or one with a coefficient under 0.05 eV Å."]}, "run_times": {"this_property": ["r²SCAN single point, 2 runs (12 atoms): 9 s (3×3×3 k-mesh) and 24 s (5×5×5 k-mesh) on 4 vCPUs (AMD EPYC).", "r²SCAN single point with band energies (12 atoms, 3×3×3 k-mesh, bands at 72 k-points): 13 s on 16 vCPUs (AMD EPYC).", "r²SCAN single point with band energies (12 atoms, 3×3×3 k-mesh, bands at 13 k-points): 17 s on 4 vCPUs (AMD EPYC).", "r²SCAN+SOC single point with band energies (12 atoms, 3×3×3 k-mesh, with a search for the band edges over many further k-points): 69 s on 16 vCPUs (Intel Xeon).", "Together these used 25 vCPU-minutes."]}}